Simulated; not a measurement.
{"formula": "Cu10Te4S13", "space_group": "Cm", "property": "point defect", "of": {"defect": "F on S's site", "site": ["S", "4b", 0.3693, 0.3747, 0.5203]}, "method": {"name": "r²SCAN supercell at one k-point, searched from several starting structures in PBEsol, corrected for its size, and set against HSE06's band edges", "program": "VASP 6.6.1, with our DFT code for the band edges and the permittivity, and pydefect 0.10.1 for the correction"}, "notes": ["F₂ is taken as no richer than at 1000 K and 1 bar, and all else is at 0 K.", "Only the nearest neighbours are listed, so longer bonds may be left out.", "The remaining notes are on the crystal's structure and ground state.", "r²SCAN puts Cu's and Ag's filled d levels too high, so such a compound's gap is typically 0.6 to 1.1 eV too narrow, and can close."], "caution": "Some of these results are doubtful; see the notes after them.", "structure": {"cell": {"a": 10.142, "b": 14.619, "c": 8.914, "beta": 124.49}, "sites": [["Cu", "2a", 0, 0, 0], ["Cu", "2a", 0.4311, 0, 0.9897], ["Cu", "4b", 0.0952, 0.3742, 0.7456], ["Cu", "4b", 0.2147, 0.2545, 0.4976], ["Cu", "4b", 0.3305, 0.1098, 0.2265], ["Cu", "4b", 0.3356, 0.3747, 0.2451], ["Te", "2a", 0.2112, 0, 0.5283], ["Te", "2a", 0.6991, 0, 0.4696], ["Te", "4b", 0.4698, 0.2646, 0.9831], ["S", "2a", 0.2286, 0, 0.02], ["S", "2a", 0.7419, 0, 0.7711], ["S", "2a", 0.9631, 0, 0.2229], ["S", "4b", 0.0781, 0.3867, 0.9921], ["S", "4b", 0.1995, 0.2363, 0.7438], ["S", "4b", 0.3419, 0.1263, 0.4807], ["S", "4b", 0.3693, 0.3747, 0.5203], ["S", "4b", 0.453, 0.2401, 0.2453]], "relaxed_in": "r²SCAN", "starting_structure": "a calculated one from the Open Quantum Materials Database"}, "values": {"host_band_gap_eV": 1.25, "stable_charges": [1, -1], "further_charges_may_be_stable": true, "transition_levels": [{"charges": "+1/-1", "above_valence_band_eV": 0.65, "below_conduction_band_eV": 0.6}], "formation_energy_with_fermi_level_at_valence_band_top_eV": {"+1": 0.5, "-1": 1.81}, "formation_energy_with_fermi_level_in_mid_gap_eV": 1.13, "growth_for_these_energies": {"favours_the_defect": "most", "chemical_potentials_from_elements_at_0_K_eV": {"F": -2.79, "S": 0.0}, "in_equilibrium_with": ["the phases into which the crystal would decompose, in its place", "elemental S", "elemental Te", "solid TeF₄ from the Materials Project"]}}, "ground_state": {"method": "r²SCAN", "program": "our DFT code", "energy_above_hull_meV_per_atom": 19, "magnetic_order": "none"}, "notes_on_the_results": {"notes": ["Charges from +1 to −1 were calculated, in a supercell of 54 atoms whose images lie 10.1 Å apart. There, at one mean-value k-point, away from Γ, VASP relaxed 14 defect structures with PBEsol, and then, with r²SCAN, the best at each charge that the defect held. A relaxation stops, often at its first step in the second functional, once it is predicted to gain under 4 meV more in the first or 8 meV in the second, and that gain is counted. One that runs out of steps may have up to 50 meV left. The size correction (after Kumagai and Oba) uses a static permittivity of 12.5 to 13.7 by axis. Of three sites it is on the one that is lowest at a charge of +1, by 0.17 and 0.50 eV in PBEsol. Its other charges were started only there, and on another site its levels may differ. Of the eight sites that S has, only three were calculated.", "Aligned by the mean electrostatic potential, HSE06's valence-band top lies 0.63 eV below r²SCAN's, and its conduction-band bottom 0.03 eV above r²SCAN's, whose gap is 0.59 eV with the supercell's settings. These values leave out spin–orbit coupling, which narrows the ground state's gap by 0.02 eV. Unless it is said below, a deep level stays put while those edges move, so its depth changes by that edge's shift.", "The level (+1/−1) is where those two charges cross, but the charge 0 may be stable between them, since not every starting structure settled in the search for a distortion that traps its electron. The charge of −1 may not be stable at all, since the state at a charge of 0 may lie lower.", "At a charge of +1, it has 1 Te at 1.97 Å, where S had 2 Cu at 2.28 Å and 1 Te at 2.38 Å (of which 2 Cu are now 2.82 to 3.15 Å away), and lies 0.7 Å off the site. At a charge of −1, it has 2 Cu at 2.02 Å, where S had 2 Cu at 2.28 Å and 1 Te at 2.38 Å (of which 1 Te is now 3.09 Å away), and lies 0.8 Å off the site.", "These energies put the crystal 19 meV per atom above its competing phases of other formulas, which is within the functional's error, so it is taken as level with them, which narrows the chemical potentials' range or fixes them.", "Not every starting structure settled in the search for a distortion that traps an electron at a charge of +1, so a lower state at a charge of 0 may have been missed.", "These further numbers aren't settled. At a charge of 0 the search for a trapped electron found one that is bound by 0.44 eV, but its level reached the gap's other edge, where this method can't follow it. The distortion that traps the electron costs 0.28 eV, so that its light would peak at 0.53 eV. With a calculated band mass of 0.94 free-electron masses, a hydrogen-like model would bind the electron at a charge of 0 by roughly 0.073 eV."], "on_the_method": {"known_error": "Twenty donors' levels were 0.15 eV from measured ones on average, but the seven deeper than 0.1 eV were 0.4 off and the worst 1.4; formation energies were 0.5 eV off for Schottky and Frenkel pairs, nearly all in halides, and a like calculation of neutral oxygen vacancies was 0.8 eV off."}}, "run_times": {"this_property": ["Our DFT code, HSE06 single point with band energies (27 atoms, 3×3×3 k-mesh, bands at 5 k-points): 6.3 min on 32 vCPUs (AMD EPYC).", "Our DFT code, r²SCAN single point with band energies (27 atoms, 32 k-points, bands at 4 k-points): 13 s on 16 vCPUs (AMD EPYC).", "Our DFT code, r²SCAN DFPT Γ-point phonons, permittivity and Born charges with their ground state (27 atoms, 45 k-points, 135-point k-mesh for the density and further k-points of its own for the field's response): 14 min on 16 vCPUs (AMD EPYC).", "pydefect, finite-size charge corrections, 15 runs: 2 to 3 s each on 4 vCPUs (AMD EPYC), summing to 31 s.", "Its runs, timed or not, include those on the perfect crystal, and any on an element, but not those behind its hull of competing phases."]}}